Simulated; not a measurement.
{"film": "amorphous In–Ga–Zn oxide (In:Ga:Zn = 4:2:3)", "defect": "one H in an oxygen vacancy", "method": "Plane-wave PAW DFT in VASP 6.6.1, with the potentials In_d, Ga_d_GW, Zn, O and H, at 450 eV, in a periodic amorphous cell of about 72 metal atoms, made self-consistent at the one k-point (¼, ¼, ¼). Each run begins with a rough one in PBEsol, which in a charged cell gives a BRMIX warning, as it starts from neutral atoms. Every run is a single point at a structure that r²SCAN relaxed in our DFT code, in a cell that a learned potential had quenched. A defect's structure is a minimum from a search about one site. It needn't be the lowest there, nor its charge the stable one. The cell has one defect for about 100 O, and a uniform background cancels any charge. Its O are matched to the perfect film's by the least movement, which also names any vacant site, and a distance from the defect is from the nearest of that site and its H. r²SCAN and LAK are meta-GGAs, and HSE06 is a screened hybrid. A shift is a core electron's binding energy, as XPS sees it, less its element's mean in the perfect cell. An initial-state shift has no hole, and is that of the depth of r²SCAN's 1s level, for the metals too. A shift with the hole comes from the cost in total energy of taking an electron from one atom's O 1s, In 3d, Ga 2p or Zn 2p shell and out of the cell, while the valence electrons relax, without spin, and the atoms and the other core electrons are held. That cost less the 1s level's depth is set against its mean over eight O, or two atoms of that metal, drawn at random from the perfect cell, and the difference is added to the initial-state shift. A defect's cell is aligned with the perfect one on the levels of the half of the atoms that lie furthest from the defect. The atoms described are any hydroxyl's O, the nearest metal to any H on metal and, where electrons are trapped, the nearby metal or pair of metals whose spheres gain most s electrons in r²SCAN. Beside an H, those must also match the metals that hold the electrons in our DFT code. If that leaves no O or no metal, the most changed one is added, which is that within 4 Å whose 1s level the defect moves most, up or down. In, Ga and Zn count as bonded to O within 2.65, 2.35 and 2.5 Å, and to H within 2.45, 2.2 and 2.25, and H to O within 1.3.", "film's_making": "The film is modelled by 6 cubic, periodic and stoichiometric cells of 168 atoms, with no surface and no hydrogen of their own. A learned potential cooled each from a melt, at 10 K/ps from 1,900 to 700 K, at no pressure. 2 more of this film's cells were dropped for beginning to crystallise. r²SCAN relaxed the cells to zero pressure, though a cube keeps a shear stress of about 1 GPa, and aged them: it put a vacancy (neutral, and +2) or a proton at each O, or a hydride beside each metal atom, relaxed, undid that and relaxed again, and kept any form that was over 0.04 eV lower with no O–O or metal–metal bond. A wider search can still find lower ones. A sputtered or ALD film isn't made so, and its structure may differ.", "known_errors": "An initial-state shift can have the wrong sign beside a defect: in our first 450 or so defects, r²SCAN's hole added 0.4 to 1.0 eV at a hydroxyl, and took 0.3 to 1.0 eV from a metal with trapped electrons, 0.2 ± 0.1 from a hydride's metal and 0.1 ± 0.2 from an O beside a vacancy. Beside a charged defect that was alone, with no free carriers, the shifts would be roughly 0.2 eV higher for each positive charge and lower for each negative one, which can be 100% of them, and that isn't added. The few drawn atoms leave the zero of the shifts with a hole unsure by about 0.04 eV, or 8% of a shift of 0.5 eV. In five defects' cells, a cutoff of 600 eV or four k-points moved r²SCAN's shifts by at most 0.01 eV, or 2% of their mean size. Between gases, such shifts were within about 5% of those of PySCF with all electrons, though each metal had only two or three gases. No larger cell was tried, and no second code has repeated a film.", "lab_check": "Against hydroxyls' measured O 1s shifts in eight crystalline hydroxides and oxyhydroxides, r²SCAN's were 14% (0.16 eV) off on average, mostly too small, which passes our bar of 25%. LAK's and HSE06's were 12% off. In amorphous InGaZnO₄, ZnGa₂O₄ and ZnAl₂O₄, seven separations of O 1s from a metal's line, less the same in that metal's own oxide, were 92% (0.23 eV) off in r²SCAN, which misses that bar, though the sources themselves scatter by 0.1 to 0.3 eV. The shifts of metal–metal bonds in GaSe and InSe had the right sign and were 33% too small, but are too few for a test. No shift at a vacancy or a hydride was checked.", "series": "XPS shifts: single H atoms in oxygen vacancies in amorphous In–Ga–Zn oxide (In:Ga:Zn = 4:2:3)", "cell": {"name": "cell 3, site 149, from a later search", "atoms_with_no_defect": "In32 Ga16 Zn24 O96", "side_Å": 13.0, "film's_density_g/cm³": 6.04}, "charge": "−1", "hydrogen_is": "H on metal", "metals_about_the_vacant_site_in_the_perfect_film": "InGaZn2", "atoms_within_4_Å_of_the_defect_or_described_below,_by_their_numbers_in_this_cell,_xyz_in_Å": "the vacant site: -1.64 0.52 -0.31; H 167: 0.00 0.00 0.00; Zn 60: -1.07 1.18 1.02; Zn 69: -0.28 -0.28 -1.59; Ga 44: -3.23 0.93 -0.55; O 96: -1.72 -1.82 -1.22; O 92: 0.75 2.02 1.42; In 14: -2.26 -1.71 0.83; In 5: 1.47 -1.75 1.35; O 137: 2.65 -0.47 0.12; O 121: -3.51 0.14 -2.25; O 83: -1.79 -0.20 2.37; O 164: -4.07 -0.35 0.73; O 108: -0.38 -2.64 1.12; O 135: 0.98 -1.65 -2.23; In 19: 2.55 1.65 0.33; O 103: -2.11 2.76 1.72; O 165: -0.28 0.96 -3.04; Zn 55: -2.03 1.80 -3.25; O 77: -4.36 2.50 -0.47; O 146: 1.24 -0.56 3.09; In 8: -0.12 -3.27 -1.12; In 21: -2.67 3.93 -0.08; O 158: -1.53 3.60 -2.27; Zn 64: -3.76 0.07 2.69; O 75: 1.83 -3.24 -0.22; In 30: -3.41 -2.01 -2.52; In 18: 3.08 -1.89 -1.38; O 140: 2.11 3.28 -0.84", "about_this_form": ["A wider search in r²SCAN has since found a lower form at this site and charge.", "In r²SCAN this form's highest filled level lies over the conduction edge or within 0.3 eV of it, so in a larger cell the band may take its electrons.", "The perfect film here is a lower form of the cell, to which the search for this defect led, though the drawn atoms are the first form's.", "Its H is bonded as at charge +1, and metals nearby trap the two further electrons. Except in Ga-rich films with no In, such forms nearly always lie over their site's form at +1 in HSE06, even with the Fermi level at the conduction edge."], "atoms": [{"line": "O 1s of atom 77", "is": "the most changed O within 4 Å", "neighbours_(and_how_many_O_each_metal_has)": "Ga at 1.94 Å (3 O), Zn at 2.03 Å (4 O), In at 2.19 Å (5 O), In at 2.25 Å (6 O)", "from_the_defect_Å": 3.37, "in_the_perfect_film": "Ga at 1.86 Å (4 O), Zn at 2.11 Å (4 O), In at 2.23 Å (6 O), In at 2.27 Å (5 O)", "moved_from_there_Å": 0.14, "initial-state_shift_in_r²SCAN_eV": 0.53, "of_which_the_change_from_the_perfect_film_eV": -0.41, "shift_with_the_hole_eV": {"r²SCAN": 0.12, "LAK": 0.1, "HSE06": 0.1}}, {"line": "Zn 2p of atom 69", "is": "the nearest metal to an H on metal", "neighbours": "O at 1.91, 1.97 and 2.14 Å; H at 1.64 Å; nearest metal In at 3.03 Å", "from_the_defect_Å": 1.64, "in_the_perfect_film": "O at 1.92, 2.00, 2.04 and 2.06 Å; nearest metal In at 3.05 Å", "moved_from_there_Å": 0.51, "initial-state_shift_in_r²SCAN_eV": 0.58, "of_which_the_change_from_the_perfect_film_eV": 0.23, "shift_with_the_hole_eV": {"r²SCAN": 0.15, "LAK": 0.13, "HSE06": 0.13}}, {"line": "Ga 2p of atom 44", "is": "a metal with a share of the trapped electrons", "neighbours": "O at 1.90, 1.94 and 1.99 Å; nearest metal Zn at 2.68 Å", "from_the_defect_Å": 1.66, "in_the_perfect_film": "O at 1.82, 1.86, 1.88 and 1.90 Å; nearest metal In at 3.02 Å", "moved_from_there_Å": 0.28, "s_electrons_gained_in_r²SCAN": 0.15, "initial-state_shift_in_r²SCAN_eV": 0.19, "of_which_the_change_from_the_perfect_film_eV": -0.34, "shift_with_the_hole_eV": {"r²SCAN": -0.54, "LAK": -0.53, "HSE06": -0.57}}], "other_atoms_within_4_Å": {"columns": "the atom (and its neighbours), its distance from the defect in Å, its initial-state shift in r²SCAN, and the change in that from the perfect film, in eV", "rows": ["Zn 60 (3 O and 1 H, was 4 O) 1.59 0.62 0.72", "O 96 (In3Zn) 2.51 0.30 0.23", "O 92 (In3Zn) 2.58 -0.23 -0.23", "In 14 (5 O, was 6 O) 2.58 0.04 0.11", "In 5 (5 O) 2.65 -0.03 -0.02", "O 137 (In3) 2.69 0.08 -0.17", "O 121 (In2GaZn, was In2Ga) 2.72 -0.12 -0.11", "O 83 (In2Zn2) 2.78 0.29 0.03", "O 164 (InGa2Zn) 2.79 0.73 -0.24", "O 108 (In3Zn) 2.89 -0.31 -0.15", "O 135 (In3Zn) 2.94 -0.22 -0.13", "In 19 (5 O) 3.05 0.00 0.05", "O 103 (In3Zn) 3.07 -0.49 -0.14", "O 165 (InZn2) 3.08 -0.01 -0.09", "Zn 55 (5 O, was 4 O) 3.23 0.17 -0.21", "O 146 (In3Ga) 3.38 0.32 0.00", "In 8 (6 O) 3.46 0.05 0.12", "In 21 (6 O) 3.56 0.64 -0.05", "O 158 (In2GaZn) 3.65 0.44 -0.13", "Zn 64 (4 O) 3.70 0.10 -0.03", "O 75 (In4) 3.73 -0.07 -0.06", "In 30 (6 O) 3.79 -0.10 0.09", "In 18 (6 O) 3.87 0.27 -0.16", "O 140 (In2Ga) 4.00 0.11 -0.02"]}, "initial-state_shifts_in_r²SCAN_of_the_cell's_95_O": {"mean_change_from_the_perfect_film_of_the_15_within_4_Å_eV": -0.11, "greatest_eV": {"here": 0.76, "at_the_same_sites_in_the_perfect_film": 0.97}, "number_over_+0.8_eV": {"here": 0, "at_the_same_sites_in_the_perfect_film": 4}}, "rough_addition_to_the_shifts_beside_the_defect_if_it_were_alone,_with_no_background_or_free_carriers,_as_a_point_charge_in_the_film's_calculated_static_permittivity_eV": -0.2, "mean_seconds_for_one_hole_on_16_vCPUs,_with_the_last_two_starting_from_r²SCAN's_orbitals": {"the start in PBEsol": 301, "r²SCAN": 451, "LAK": 535, "HSE06": 3215}, "run_times": ["r²SCAN ground state, with core levels and field gradients, in VASP, 2 runs (168 atoms): 633 to 1,061 s each on 16 vCPUs (AMD EPYC, Intel Xeon).", "single points with a core hole in r²SCAN, then LAK, then HSE06, in VASP, 3 runs (168 atoms): 4,077 to 5,181 s each on 16 vCPUs (AMD EPYC).", "LAK ground state, with core levels and field gradients, in VASP (168 atoms): 818 s on 16 vCPUs (AMD EPYC).", "HSE06 ground state, with core levels and field gradients, in VASP (168 atoms): 4,372 s on 16 vCPUs (Intel Xeon)."]}